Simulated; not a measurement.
{"formula": "EuB2H6", "space_group": "C2/m", "property": "magnetic ground state among collinear orders", "method": {"name": "r²SCAN", "program": "dft", "known_error": "On compounds whose moments are Eu's in our tests, it told rightly whether a magnet has a net moment or is an antiferromagnet in 40 of 65, gave a net moment to 25 of the 51 antiferromagnets, and gave moments to all 6 that have no magnetic order. Its competing phases and elements may have used any of our builds. Put on one zero, their energies agreed within 0.13 meV per atom in nine of ten, but about one magnetic run in fifty ended in another state."}, "notes": ["The moments are spins alone, and a site's is that within a sphere whose radius is about 0.4 of its atom's shortest bond.", "r²SCAN can make the volume of a compound of divalent Eu 5% too small.", "r²SCAN puts europium's filled 4f states too high, so the real gap may be much wider than r²SCAN's."], "caution": "Some of these results are doubtful; see the notes after them.", "values": {"magnetic_order": "ferromagnetic", "kind_of_order_is_decided_in_this_method": true, "net_moment_μB_per_formula_unit": 7.0, "magnetisation_T": 1.06, "site_moments_μB": {"Eu": 6.76}, "list_of_orders": [{"order": "parallel spins", "energy_meV_per_magnetic_atom": 0}, {"order": "spins opposed in none of the Eu–Eu pairs at 4.28 Å, all at 5.12 Å and all at 5.15 Å", "energy_meV_per_magnetic_atom": 1.3}, {"order": "spins opposed in half of the Eu–Eu pairs at 4.28 Å, none at 5.12 Å and half at 5.15 Å", "energy_meV_per_magnetic_atom": 3.1}, {"order": "spins opposed in half of the Eu–Eu pairs at 4.28 Å, half at 5.12 Å and all at 5.15 Å", "energy_meV_per_magnetic_atom": 3.6}, {"order": "spins opposed in all of the Eu–Eu pairs at 4.28 Å, all at 5.12 Å and none at 5.15 Å", "energy_meV_per_magnetic_atom": 5.3}]}, "structure": {"cell": {"a": 6.234, "b": 5.87, "c": 5.148, "beta": 125.49}, "sites": [["Eu", "2a", 0, 0, 0], ["B", "4i", 0.355, 0, 0.8063], ["H", "4i", 0.3907, 0, 0.5963], ["H", "8j", 0.2086, 0.1637, 0.7472]], "relaxed_in": "r²SCAN", "starting_structure": "a calculated one from the Alexandria database"}, "ground_state": {"method": "r²SCAN", "program": "dft", "energy_above_hull_meV_per_atom": 14}, "notes_on_the_results": {"notes": ["By their coarse meshes of k-points, the list's energies can be several meV off.", "This is the lowest state found from eight collinear starts. The list's distances and energies, per Eu, are from rougher runs with fewer k-points, on the structure relaxed from parallel spins. With the full k-points, and relaxed only where that promised a gain, the best other state lies 1.3 meV per Eu higher. The list leaves out further states, from +4.0 up."]}}